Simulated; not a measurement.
{"formula": "FrCrBr3", "space_group": "C2/m", "property": "electric field gradients and quadrupole couplings", "method": {"name": "r²SCAN+U+rVV10 (U = 1 eV on Cr)", "program": "dft", "known_error": "In our tests on 74 crystals, none a known magnet or with a U, 83 quadrupole couplings lay typically 10% from the measured ones, but small ones can be far off, and in four salts with nearly degenerate d orbitals Fe's Mössbauer splittings were mostly 1.6 to 3 times too large."}, "notes": ["The gradients are for atoms at rest. Vzz is the tensor's principal value of largest size. A coupling is the size of eQVzz/h, for the isotope's tabulated quadrupole moment Q (Stone, IAEA, INDC(NDS)-0833, 2021). A site's number counts its element's sites in the structure's order.", "We haven't compared a gradient at Fr with measurement, so the known error doesn't cover it.", "The gradients are those of the magnetic state, whose order, uneven filling of the orbitals or slight distortion can give a site a gradient or an asymmetry that the structure's symmetry forbids. Where it makes a site's atoms differ, the largest is given. An NQR line leaves out the hyperfine field of that order, which would split it.", "The values leave out spin–orbit coupling.", "The remaining notes are on the crystal's structure and ground state.", "Nearly all the compounds of Fr from which the hull is built are copies of like elements' compounds, so a missing competing phase is likelier than usual.", "In our tests on five chlorides and bromides, the gap in r²SCAN with a U was up to 1.5 eV too narrow.", "r²SCAN+U+rVV10 can choose the wrong magnetic order, or give one to a crystal that really has none."], "caution": "The crystal's structure or ground state is in some doubt; see the notes after the results.", "values": {"sites": {"Fr": {"Vzz_1e21_V_per_m2": 9.27, "asymmetry": 0.1}, "Cr1": {"Vzz_1e21_V_per_m2": -7.29, "asymmetry": 0.07, "isotope": "53Cr", "quadrupole_coupling_size_MHz": 26.4, "highest_NQR_line_MHz": 13.2}, "Cr2": {"Vzz_1e21_V_per_m2": 9.31, "asymmetry": 0.04, "isotope": "53Cr", "quadrupole_coupling_size_MHz": 33.8, "highest_NQR_line_MHz": 16.9}, "Br1": {"Vzz_1e21_V_per_m2": 16.2, "asymmetry": 0.55, "Vzz_axis": "towards a neighbouring Cr", "isotope": "79Br", "quadrupole_coupling_size_MHz": 121, "highest_NQR_line_MHz": 63.3}, "Br2": {"Vzz_1e21_V_per_m2": -15.0, "asymmetry": 0.76, "Vzz_axis": "at 87° to its shortest bond (to Cr)", "isotope": "79Br", "quadrupole_coupling_size_MHz": 112, "highest_NQR_line_MHz": 61.2}}}, "structure": {"cell": {"a": 13.226, "b": 7.576, "c": 6.45, "beta": 92.34}, "sites": [["Fr", "4i", 0.3324, 0, 0.2473], ["Cr", "2a", 0, 0, 0], ["Cr", "2c", 0, 0, 0.5], ["Br", "4i", 0.1647, 0, 0.7183], ["Br", "8j", 0.0793, 0.2404, 0.236]], "relaxed_in": "r²SCAN+U+rVV10 (U = 1 eV on Cr)", "starting_structure": "a guess, made by putting other elements into another crystal's structure, with its cell estimated from like compounds, by learned potentials and a fit to DFT's volumes"}, "ground_state": {"method": "r²SCAN+U+rVV10", "program": "dft", "energy_above_hull_meV_per_atom": 0, "magnetic_order": "ferrimagnetic"}, "notes_on_the_results": {"notes": ["By Löwdin's projections, Br1's p orbital along the axis of Vzz holds 1.76 electrons, and the two across it 1.91 each on average; Br2's p orbital along the axis of Vzz holds 1.94 electrons, and the two across it 1.81 each on average. These counts move charge from anions to cations, so they compare only between sites with like neighbours, and to about 0.03 electron. In our tests an imbalance of under 0.2 electron followed the gradient poorly.", "The remaining notes are on the crystal's structure and ground state.", "Its opposed Cr moments are equal, as in an antiferromagnet, and it counts as ferrimagnetic only because no symmetry relates their sites.", "The electrons with a U may settle in several states, and this is the lowest that a search found in this cell."]}, "run_times": {"this_property": ["r²SCAN+U+rVV10 single point with electric field gradients (10 atoms, 144 k-points, spin-polarised): 12 s on 16 vCPUs (AMD EPYC).", "r²SCAN+U+rVV10 single point (10 atoms, 144 k-points, spin-polarised): 17 s on 16 vCPUs (AMD EPYC).", "Together these used 7.7 vCPU-minutes."]}}